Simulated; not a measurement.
{"material": "NbS on ZnO(0001)", "family": "contacts to zinc oxide and gallium oxide", "design": {"semiconductor": "ZnO", "face": "(0001)", "contact": "NbS"}, "name": "NbS on ZnO(0001)", "semiconductor": "ZnO", "semiconductor_face": "(0001)", "contact": "NbS", "contact_structure": "relaxed from COD 1539266", "contact_space_group": "P6_3/mmc", "spin": "none, so any magnetic order is left out", "terminating_element": null, "segregated_element": null, "method": "Periodic cells of alternating semiconductor and contact, each with two interfaces and its own orientation of the contact, which takes the strain. The learned potential PET-MAD chose each cell's endings and arrangement. Our DFT code then relaxed all but the semiconductor's middle in r²SCAN (PAW, 480 eV). A barrier joins r²SCAN's Fermi level to the bulk's HSE06 band edges through the electrostatic potential in that middle, with spin–orbit coupling in the valence edge. It is the named face's, and the interface energy is the mean of that face's and the opposite one's. The interface energy is against the bulk semiconductor and the strained contact, whose strain energy is the learned potential's, at the chemical potentials given, which are in the middle of any range that is left free, and against the pure element for any added atoms. That with no reservoir has each cell at the potentials that favour it least, of those that the two crystals allow. A relaxation has settled once its forces are under 0.12 eV/Å and the next step promises under 0.03 eV, or once they are under 0.35 eV/Å and two steps have gained under 0.03 eV.", "check_against_measurements": {"summary": "This method failed its comparison with measurements on such contacts. Against published electron barriers of 28 contacts on ZnO and β-Ga₂O₃, it was 0.57 eV off (root mean square), and 0.28 eV too low on average. The difference between two contacts was 0.75 eV off, which is worse than the 0.25 eV of predicting none, as it makes barriers vary with the metal far more than measured ones do. Compounds and interface energies are unchecked. That comparison came before the search was made to favour stoichiometric faces, and a rerun of most of its cases was still worse than predicting none. The calculated gaps of ZnO and β-Ga₂O₃ are only 2.50 and 4.19 eV, against a measured 3.35 (as quoted in Allen's thesis, University of Canterbury, 2008) and 4.88 (as quoted by Mock et al., Physical Review B 96, 245205, 2017), so hole barriers are probably too low. So these values are this method's, and aren't known to be a real contact's.", "properties": {}}, "notes": ["on this polar face the barrier is rough, as the potential's slope in the semiconductor's middle is followed in a straight line to the face", "every interface is clean and at 0 K; the search lets the outer 3 to 4 Å of each crystal mix, which for a reactive metal can take up most or all of the contact, as that may be only 11 Å thick", "the search is short and can miss the lowest arrangement, and the barriers have no image lowering or band bending", "the k-mesh is shifted to leave out the zone's centre, so states at a band's very edge aren't sampled; a negative barrier means that the Fermi level lies in the band, and its size is rough", "VASP supplied the band edges' small steps from the k-mesh to the true extrema, and the spin–orbit shift", "in choosing the cells, any more or less O than a stoichiometric face has was priced at whichever end of the semiconductor's range of chemical potentials favours it least", "the search could add or remove outer atoms, so the element that meets the contact needn't be the one that usually ends this face"], "caution": "Some of these results are doubtful; see the notes after them.", "electron_barrier_eV": -0.19, "hole_barrier_eV": 2.69, "hse06_band_gap_eV": 2.5, "interface_energy_J_per_m2": 0.15, "interface_energy_with_no_reservoir_J_per_m2": 0.8, "values_are": "means over the cells", "cells_without_a_result": 0, "barrier_standard_error_eV": 0.19, "barrier_standard_error_is": "from the 0.27 eV by which such a contact's cells usually scatter", "chemical_potentials_against_the_elements_eV": {"Zn": -1.64, "O": -1.64, "Nb": -1.07, "S": -1.07}, "cells": [{"contact_face": "(0001)", "contact_strains_percent": [-1.8, -1.8], "area_angstrom2": 27.3, "formula": "Nb16O27S18Zn27", "electron_barrier_eV": -0.17, "hole_barrier_eV": 2.67, "interface_energy_J_per_m2": 0.06, "rough_electron_barrier_at_the_opposite_face_eV": -0.3, "k_mesh": [6, 6, 1], "largest_force_eV_per_angstrom": 0.112, "relaxation_settled": true, "thickest_mixed_layer_angstrom": 0.0, "contact_atoms": 34, "contact_atoms_over_3.6_angstrom_from_the_semiconductors": 27, "structure_from_the_learned_potential": {"lattice_angstrom": [[0.0, 5.61, 0.0], [-4.858, -2.805, 0.0], [1.617, 0.928, 43.333]], "species": ["Nb", "Nb", "Nb", "S", "S", "S", "Nb", "O", "O", "O", "Zn", "Zn", "Zn", "O", "O", "O", "Zn", "Zn", "Zn", "O", "O", "O", "Zn", "Zn", "Zn", "O", "O", "O", "Zn", "Zn", "Zn", "O", "O", "O", "Zn", "Zn", "Zn", "O", "O", "O", "Zn", "Zn", "Zn", "O", "O", "O", "Zn", "Zn", "Zn", "O", "O", "O", "Zn", "Zn", "Zn", "O", "O", "O", "Zn", "Zn", "Zn", "S", "S", "S", "Nb", "Nb", "Nb", "S", "S", "S", "Nb", "Nb", "Nb", "S", "S", "S", "Nb", "Nb", "Nb", "S", "S", "S", "Nb", "Nb", "Nb", "S", "S", "S"], "cartesian_positions_angstrom": [[0.002, 5.442, -14.877], [-3.387, 0.077, -14.881], [-1.46, 2.888, -14.876], [-3.085, 1.953, -13.37], [-1.768, -0.85, -13.366], [-4.855, -1.112, -13.359], [-4.855, 0.935, -12.206], [-1.438, 2.907, -10.791], [-4.854, 2.599, -10.79], [-3.413, 0.103, -10.79], [-4.857, -1.137, -10.112], [-3.062, 1.968, -10.11], [-1.79, -0.836, -10.112], [-4.856, -0.972, -8.166], [-3.205, 1.888, -8.165], [-1.649, -0.917, -8.166], [-1.591, 2.819, -7.501], [-3.264, 0.014, -7.502], [-4.857, 2.773, -7.502], [-3.244, 0.004, -5.547], [0.0, -0.004, -5.547], [-1.614, 2.809, -5.547], [-0.0, 1.866, -4.891], [-1.624, 4.678, -4.891], [-3.235, 1.873, -4.891], [0.0, 1.87, -2.929], [-1.619, 4.675, -2.929], [-3.239, 1.87, -2.929], [-3.239, 0.0, -2.296], [0.0, 0.0, -2.296], [-1.619, 2.805, -2.296], [-3.239, 0.0, -0.316], [0.0, 0.0, -0.316], [-1.619, 2.805, -0.316], [0.0, 1.87, 0.316], [-1.619, 4.675, 0.316], [-3.239, 1.87, 0.316], [0.0, 1.87, 2.296], [-1.619, 4.675, 2.296], [-3.239, 1.87, 2.296], [-3.239, 0.0, 2.929], [0.0, 0.0, 2.929], [-1.619, 2.805, 2.929], [-3.24, 0.0, 4.919], [-0.001, 0.0, 4.919], [-1.62, 2.805, 4.919], [-0.001, 1.869, 5.518], [-1.621, 4.674, 5.518], [-3.24, 1.869, 5.518], [-0.001, 1.87, 7.52], [-3.24, 1.869, 7.52], [-1.621, -0.935, 7.52], [-3.24, -0.001, 8.1], [-0.002, -0.001, 8.1], [-1.621, 2.804, 8.1], [-3.243, -0.001, 10.109], [-0.004, -0.001, 10.108], [-1.624, 2.804, 10.109], [-1.624, -0.936, 10.704], [-3.244, 1.868, 10.705], [-0.005, 1.868, 10.705], [-1.62, 4.67, 13.077], [-3.241, 1.865, 13.077], [-4.86, -0.941, 13.077], [-1.624, 0.934, 14.658], [-0.002, 3.732, 14.658], [-3.235, 3.738, 14.658], [-0.002, 5.604, 16.475], [-1.621, 2.799, 16.475], [-3.241, -0.005, 16.475], [-1.621, 0.931, 18.132], [-3.238, 3.736, 18.132], [-0.001, 3.734, 18.132], [-1.62, 4.669, 19.856], [-3.239, 1.864, 19.855], [-0.0, 1.864, 19.856], [-1.62, 0.93, 21.545], [-3.239, 3.733, 21.545], [0.0, 3.734, 21.545], [-0.0, 5.604, 23.235], [-1.619, 2.799, 23.235], [-3.238, -0.006, 23.236], [-1.609, 0.926, 24.938], [-3.237, 3.746, 24.937], [-0.008, 3.73, 24.937], [-1.617, 4.666, 26.662], [-3.238, 1.864, 26.59], [0.001, 1.863, 26.664]]}, "structure_relaxed_in_r2scan": {"lattice_angstrom": [[0.0, 5.61, 0.0], [-4.858, -2.805, 0.0], [1.614, 0.931, 43.233]], "species": ["Nb", "Nb", "Nb", "S", "S", "S", "Nb", "O", "O", "O", "Zn", "Zn", "Zn", "O", "O", "O", "Zn", "Zn", "Zn", "O", "O", "O", "Zn", "Zn", "Zn", "O", "O", "O", "Zn", "Zn", "Zn", "O", "O", "O", "Zn", "Zn", "Zn", "O", "O", "O", "Zn", "Zn", "Zn", "O", "O", "O", "Zn", "Zn", "Zn", "O", "O", "O", "Zn", "Zn", "Zn", "O", "O", "O", "Zn", "Zn", "Zn", "S", "S", "S", "Nb", "Nb", "Nb", "S", "S", "S", "Nb", "Nb", "Nb", "S", "S", "S", "Nb", "Nb", "Nb", "S", "S", "S", "Nb", "Nb", "Nb", "S", "S", "S"], "cartesian_positions_angstrom": [[-0.012, 5.443, -14.945], [-3.366, 0.071, -14.926], [-1.476, 2.901, -14.945], [-3.1, 1.957, -13.402], [-1.759, -0.854, -13.386], [-4.864, -1.099, -13.397], [-4.856, 0.936, -12.219], [-1.435, 2.907, -10.761], [-4.853, 2.596, -10.762], [-3.415, 0.103, -10.77], [-4.854, -1.134, -10.112], [-3.063, 1.968, -10.112], [-1.787, -0.837, -10.112], [-4.854, -0.974, -8.161], [-3.202, 1.888, -8.161], [-1.649, -0.917, -8.161], [-1.588, 2.82, -7.506], [-3.263, 0.015, -7.504], [-4.855, 2.772, -7.506], [-3.244, 0.004, -5.543], [0.001, -0.007, -5.544], [-1.612, 2.808, -5.544], [0.001, 1.864, -4.897], [-1.623, 4.678, -4.897], [-3.233, 1.873, -4.897], [0.0, 1.87, -2.929], [-1.619, 4.675, -2.929], [-3.239, 1.87, -2.929], [-3.239, 0.0, -2.296], [0.0, 0.0, -2.296], [-1.619, 2.805, -2.296], [-3.239, 0.0, -0.316], [0.0, 0.0, -0.316], [-1.619, 2.805, -0.316], [0.0, 1.87, 0.316], [-1.619, 4.675, 0.316], [-3.239, 1.87, 0.316], [0.0, 1.87, 2.296], [-1.619, 4.675, 2.296], [-3.239, 1.87, 2.296], [-3.239, 0.0, 2.929], [0.0, 0.0, 2.929], [-1.619, 2.805, 2.929], [-3.24, -0.001, 4.917], [-0.001, -0.0, 4.918], [-1.62, 2.804, 4.917], [-0.001, 1.869, 5.536], [-1.62, 4.674, 5.536], [-3.24, 1.869, 5.533], [-0.001, 1.868, 7.53], [-3.239, 1.868, 7.527], [-1.62, -0.937, 7.53], [-3.239, -0.0, 8.139], [0.001, -0.003, 8.137], [-1.621, 2.802, 8.139], [-3.24, 0.001, 10.139], [0.002, -0.004, 10.136], [-1.623, 2.801, 10.139], [-1.62, -0.937, 10.754], [-3.24, 1.868, 10.773], [-0.001, 1.867, 10.754], [-1.609, 4.67, 13.119], [-3.241, 1.866, 13.145], [-4.853, -0.949, 13.12], [-1.608, 0.924, 14.714], [-0.024, 3.698, 14.717], [-3.218, 3.773, 14.717], [-0.001, 5.605, 16.447], [-1.623, 2.801, 16.464], [-3.242, -0.003, 16.463], [-1.628, 0.934, 18.118], [-3.243, 3.72, 18.119], [0.011, 3.746, 18.119], [-1.624, 4.671, 19.809], [-3.242, 1.867, 19.802], [-0.003, 1.868, 19.809], [-1.641, 0.942, 21.475], [-3.238, 3.723, 21.477], [0.011, 3.74, 21.476], [0.005, 5.602, 23.159], [-1.625, 2.797, 23.161], [-3.239, 0.002, 23.163], [-1.583, 0.91, 24.846], [-3.235, 3.781, 24.832], [-0.041, 3.708, 24.832], [-1.623, 4.67, 26.558], [-3.246, 1.869, 26.46], [-0.002, 1.868, 26.558]]}}, {"contact_face": "(0001)", "contact_strains_percent": [-1.8, -1.8], "area_angstrom2": 63.6, "formula": "Nb24O63S29Zn63", "electron_barrier_eV": -0.21, "hole_barrier_eV": 2.71, "interface_energy_J_per_m2": 0.25, "rough_electron_barrier_at_the_opposite_face_eV": 0.0, "k_mesh": [4, 4, 1], "largest_force_eV_per_angstrom": 0.102, "relaxation_settled": true, "thickest_mixed_layer_angstrom": 1.2, "contact_atoms": 53, "contact_atoms_over_3.6_angstrom_from_the_semiconductors": 34, "structure_from_the_learned_potential": {"lattice_angstrom": [[-1.619, 8.415, 0.0], [-6.478, -5.61, 0.0], [2.896, -1.953, 37.235]], "species": ["S", "S", "S", "S", "S", "S", "S", "Zn", "Nb", "Nb", "Nb", "O", "S", "O", "O", "O", "O", "O", "O", "Zn", "Zn", "Zn", "Zn", "Zn", "Zn", "O", "O", "O", "O", "O", "O", "O", "Zn", "Zn", "Zn", "Zn", "Zn", "Zn", "Zn", "O", "O", "O", "O", "O", "O", "O", "Zn", "Zn", "Zn", "Zn", "Zn", "Zn", "Zn", "O", "O", "O", "O", "O", "O", "O", "Zn", "Zn", "Zn", "Zn", "Zn", "Zn", "Zn", "O", "O", "O", "O", "O", "O", "O", "Zn", "Zn", "Zn", "Zn", "Zn", "Zn", "Zn", "O", "O", "O", "O", "O", "O", "O", "Zn", "Zn", "Zn", "Zn", "Zn", "Zn", "Zn", "O", "O", "O", "O", "O", "O", "O", "Zn", "Zn", "Zn", "Zn", "Zn", "Zn", "Zn", "O", "O", "O", "O", "O", "O", "O", "Zn", "Zn", "Zn", "Zn", "Zn", "Zn", "Zn", "O", "O", "O", "O", "O", "O", "O", "Zn", "Zn", "Zn", "Zn", "Zn", "Zn", "Zn", "S", "S", "S", "S", "S", "S", "S", "Nb", "Nb", "Nb", "Nb", "Nb", "Nb", "Nb", "S", "S", "S", "S", "S", "S", "S", "Nb", "Nb", "Nb", "Nb", "Nb", "Nb", "Nb", "S", "S", "S", "S", "S", "S", "S", "Nb", "Nb", "Nb", "Nb", "Nb", "Nb", "Nb"], "cartesian_positions_angstrom": [[-3.661, 5.667, -14.073], [-4.54, -0.701, -14.366], [-1.526, 0.422, -14.04], [-4.083, 2.509, -13.986], [-5.05, -3.91, -13.95], [-7.085, 1.33, -13.963], [-1.13, 3.629, -13.988], [-6.165, -0.502, -12.45], [-3.906, -2.244, -12.53], [-3.123, 3.979, -12.19], [-2.736, 7.104, -12.155], [-1.688, 5.395, -11.799], [-3.069, -0.109, -11.266], [-3.936, 5.617, -11.245], [-8.029, 2.684, -11.084], [-4.565, 3.03, -10.919], [-1.791, 2.946, -10.898], [-4.964, -2.855, -10.803], [-6.04, 0.077, -10.553], [-6.653, -3.874, -10.392], [-6.339, 1.979, -10.3], [-3.224, 1.831, -10.042], [-1.189, 4.707, -9.976], [-5.121, 4.603, -9.88], [-4.613, -1.053, -9.865], [-6.518, -3.741, -8.372], [-6.438, 1.945, -8.301], [-3.248, 1.847, -8.133], [-1.589, 4.687, -8.139], [-1.625, -0.954, -8.106], [-4.887, 4.67, -8.026], [-4.852, -0.97, -7.988], [-0.038, -0.016, -7.638], [-3.229, 5.663, -7.507], [-1.596, 2.782, -7.528], [-6.451, 0.11, -7.506], [-3.155, -0.046, -7.451], [-4.977, -2.869, -7.448], [-4.861, 2.769, -7.447], [-4.886, -2.816, -5.512], [-6.482, 0.026, -5.555], [-3.236, 0.005, -5.491], [-4.858, 2.802, -5.512], [0.013, 0.011, -5.622], [-1.611, 2.802, -5.576], [-3.23, 5.595, -5.53], [-6.497, -3.772, -4.886], [-1.611, 4.671, -4.901], [-4.866, -0.929, -4.899], [-6.502, 1.889, -4.89], [-1.591, -0.937, -4.912], [-3.229, 1.873, -4.886], [-4.856, 4.686, -4.894], [-6.478, -3.74, -2.929], [-1.619, 4.675, -2.929], [-4.858, -0.935, -2.929], [-6.478, 1.87, -2.929], [-1.619, -0.935, -2.929], [-3.239, 1.87, -2.929], [-4.858, 4.675, -2.929], [-4.858, -2.805, -2.296], [-6.478, 0.0, -2.296], [-3.239, 0.0, -2.296], [-4.858, 2.805, -2.296], [0.0, 0.0, -2.296], [-1.619, 2.805, -2.296], [-3.239, 5.61, -2.296], [-4.858, -2.805, -0.316], [-6.478, 0.0, -0.316], [-3.239, 0.0, -0.316], [-4.858, 2.805, -0.316], [0.0, 0.0, -0.316], [-1.619, 2.805, -0.316], [-3.239, 5.61, -0.316], [-6.478, -3.74, 0.316], [-1.619, 4.675, 0.316], [-4.858, -0.935, 0.316], [-6.478, 1.87, 0.316], [-1.619, -0.935, 0.316], [-3.239, 1.87, 0.316], [-4.858, 4.675, 0.316], [-6.478, -3.74, 2.296], [-1.619, 4.675, 2.296], [-4.858, -0.935, 2.296], [-6.478, 1.87, 2.296], [-1.619, -0.935, 2.296], [-3.239, 1.87, 2.296], [-4.858, 4.675, 2.296], [-4.858, -2.805, 2.929], [-6.478, 0.0, 2.929], [-3.239, 0.0, 2.929], [-4.858, 2.805, 2.929], [0.0, 0.0, 2.929], [-1.619, 2.805, 2.929], [-3.239, 5.61, 2.929], [-4.856, -2.806, 4.925], [-6.473, 0.003, 4.921], [-3.242, 0.004, 4.92], [-4.856, 2.802, 4.92], [-0.001, -0.0, 4.926], [-1.617, 2.808, 4.925], [-3.238, 5.612, 4.919], [-6.477, -3.74, 5.516], [-1.616, 4.681, 5.511], [-4.858, -0.935, 5.516], [-6.475, 1.871, 5.517], [-1.627, -0.935, 5.512], [-3.238, 1.87, 5.518], [-4.854, 4.67, 5.511], [-4.841, 4.659, 7.514], [-4.858, -0.941, 7.523], [-1.644, -0.934, 7.516], [-1.609, 4.699, 7.516], [-3.228, 1.872, 7.525], [-6.473, 1.877, 7.526], [-6.474, -3.742, 7.525], [-1.635, 8.401, 8.074], [-1.614, 2.828, 8.074], [-4.839, -2.817, 8.077], [-4.849, 2.795, 8.115], [-6.464, 0.009, 8.11], [-3.254, 0.007, 8.117], [-3.238, 5.613, 8.097], [-0.06, -0.028, 10.088], [-4.818, -2.861, 10.089], [-1.584, 2.873, 10.086], [-4.832, 2.776, 10.131], [-6.444, 0.033, 10.123], [-3.295, 0.019, 10.132], [-3.242, 5.62, 10.108], [-6.476, -3.754, 10.6], [-6.487, 1.905, 10.718], [-3.188, 1.882, 10.737], [-1.601, 4.736, 10.713], [-4.884, -0.982, 10.733], [-1.683, -0.936, 10.719], [-4.824, 4.642, 10.724], [-5.353, -2.073, 13.018], [-1.438, 5.431, 13.04], [-4.913, 1.066, 13.056], [-4.464, 4.285, 13.064], [-2.32, -0.942, 13.051], [-7.397, 3.04, 13.023], [-1.957, 2.232, 13.028], [-6.524, -3.6, 14.594], [-3.531, -2.387, 14.638], [-2.094, 7.204, 14.632], [-6.082, -0.408, 14.652], [-2.59, 3.977, 14.635], [-5.592, 2.81, 14.662], [-3.044, 0.776, 14.656], [-3.282, 5.735, 16.442], [-6.76, 1.336, 16.45], [-1.188, 0.514, 16.411], [-3.732, 2.521, 16.443], [-4.67, -3.862, 16.424], [-7.228, -1.878, 16.434], [-4.221, -0.677, 16.441], [-2.152, 7.205, 18.12], [-5.58, 2.81, 18.095], [-6.533, -3.627, 18.078], [-2.596, 4.005, 18.106], [-3.504, -2.392, 18.108], [-6.07, -0.393, 18.107], [-3.03, 0.756, 18.101], [-2.358, -0.946, 19.894], [-7.402, 3.077, 19.767], [-1.893, 2.215, 19.771], [-4.46, 4.28, 19.839], [-5.408, -2.138, 19.762], [-1.433, 5.47, 19.875], [-4.872, 1.078, 19.791], [-1.964, 7.408, 21.557], [-5.591, 2.78, 21.625], [-6.5, -3.693, 21.515], [-2.65, 3.788, 21.49], [-3.794, -2.382, 21.553], [-5.904, -0.35, 21.515], [-3.074, 0.85, 21.64]]}, "structure_relaxed_in_r2scan": {"lattice_angstrom": [[-1.619, 8.415, 0.0], [-6.478, -5.61, 0.0], [2.553, -1.584, 37.092]], "species": ["S", "S", "S", "S", "S", "S", "S", "Zn", "Nb", "Nb", "Nb", "O", "S", "O", "O", "O", "O", "O", "O", "Zn", "Zn", "Zn", "Zn", "Zn", "Zn", "O", "O", "O", "O", "O", "O", "O", "Zn", "Zn", "Zn", "Zn", "Zn", "Zn", "Zn", "O", "O", "O", "O", "O", "O", "O", "Zn", "Zn", "Zn", "Zn", "Zn", "Zn", "Zn", "O", "O", "O", "O", "O", "O", "O", "Zn", "Zn", "Zn", "Zn", "Zn", "Zn", "Zn", "O", "O", "O", "O", "O", "O", "O", "Zn", "Zn", "Zn", "Zn", "Zn", "Zn", "Zn", "O", "O", "O", "O", "O", "O", "O", "Zn", "Zn", "Zn", "Zn", "Zn", "Zn", "Zn", "O", "O", "O", "O", "O", "O", "O", "Zn", "Zn", "Zn", "Zn", "Zn", "Zn", "Zn", "O", "O", "O", "O", "O", "O", "O", "Zn", "Zn", "Zn", "Zn", "Zn", "Zn", "Zn", "O", "O", "O", "O", "O", "O", "O", "Zn", "Zn", "Zn", "Zn", "Zn", "Zn", "Zn", "S", "S", "S", "S", "S", "S", "S", "Nb", "Nb", "Nb", "Nb", "Nb", "Nb", "Nb", "S", "S", "S", "S", "S", "S", "S", "Nb", "Nb", "Nb", "Nb", "Nb", "Nb", "Nb", "S", "S", "S", "S", "S", "S", "S", "Nb", "Nb", "Nb", "Nb", "Nb", "Nb", "Nb"], "cartesian_positions_angstrom": [[-3.687, 5.672, -14.064], [-4.645, -0.68, -14.23], [-1.624, 0.422, -14.039], [-4.196, 2.501, -13.945], [-5.122, -3.926, -13.95], [-7.156, 1.337, -14.017], [-1.154, 3.611, -13.942], [-6.247, -0.305, -12.477], [-3.911, -2.316, -12.52], [-3.169, 4.007, -12.246], [-2.746, 7.086, -12.192], [-1.696, 5.403, -11.785], [-3.076, -0.13, -11.237], [-3.953, 5.616, -11.23], [-8.048, 2.68, -11.088], [-4.609, 3.004, -10.863], [-1.81, 2.952, -10.846], [-4.988, -2.843, -10.788], [-6.047, 0.071, -10.557], [-6.69, -3.874, -10.42], [-6.35, 1.988, -10.318], [-3.236, 1.831, -10.049], [-1.195, 4.68, -9.993], [-5.136, 4.598, -9.877], [-4.617, -1.05, -9.861], [-6.517, -3.741, -8.373], [-6.444, 1.942, -8.296], [-3.254, 1.844, -8.121], [-1.589, 4.688, -8.139], [-1.623, -0.956, -8.07], [-4.893, 4.676, -8.019], [-4.858, -0.967, -7.979], [-0.033, -0.008, -7.648], [-3.226, 5.653, -7.507], [-1.602, 2.782, -7.544], [-6.46, 0.111, -7.513], [-3.162, -0.04, -7.45], [-4.982, -2.866, -7.449], [-4.865, 2.77, -7.455], [-4.888, -2.817, -5.504], [-6.482, 0.025, -5.55], [-3.235, 0.004, -5.479], [-4.858, 2.799, -5.51], [0.015, 0.011, -5.611], [-1.61, 2.802, -5.576], [-3.231, 5.59, -5.518], [-6.5, -3.771, -4.894], [-1.609, 4.668, -4.909], [-4.867, -0.928, -4.908], [-6.5, 1.889, -4.897], [-1.59, -0.938, -4.926], [-3.227, 1.875, -4.896], [-4.859, 4.684, -4.903], [-6.478, -3.74, -2.929], [-1.619, 4.675, -2.929], [-4.858, -0.935, -2.929], [-6.478, 1.87, -2.929], [-1.619, -0.935, -2.929], [-3.239, 1.87, -2.929], [-4.858, 4.675, -2.929], [-4.858, -2.805, -2.296], [-6.478, 0.0, -2.296], [-3.239, 0.0, -2.296], [-4.858, 2.805, -2.296], [0.0, 0.0, -2.296], [-1.619, 2.805, -2.296], [-3.239, 5.61, -2.296], [-4.858, -2.805, -0.316], [-6.478, 0.0, -0.316], [-3.239, 0.0, -0.316], [-4.858, 2.805, -0.316], [0.0, 0.0, -0.316], [-1.619, 2.805, -0.316], [-3.239, 5.61, -0.316], [-6.478, -3.74, 0.316], [-1.619, 4.675, 0.316], [-4.858, -0.935, 0.316], [-6.478, 1.87, 0.316], [-1.619, -0.935, 0.316], [-3.239, 1.87, 0.316], [-4.858, 4.675, 0.316], [-6.478, -3.74, 2.296], [-1.619, 4.675, 2.296], [-4.858, -0.935, 2.296], [-6.478, 1.87, 2.296], [-1.619, -0.935, 2.296], [-3.239, 1.87, 2.296], [-4.858, 4.675, 2.296], [-4.858, -2.805, 2.929], [-6.478, 0.0, 2.929], [-3.239, 0.0, 2.929], [-4.858, 2.805, 2.929], [0.0, 0.0, 2.929], [-1.619, 2.805, 2.929], [-3.239, 5.61, 2.929], [-4.858, -2.816, 4.908], [-6.474, -0.007, 4.917], [-3.238, -0.004, 4.912], [-4.85, 2.797, 4.908], [0.002, -0.011, 4.912], [-1.612, 2.798, 4.913], [-3.238, 5.606, 4.908], [-6.473, -3.752, 5.534], [-1.623, 4.669, 5.527], [-4.852, -0.948, 5.527], [-6.47, 1.868, 5.527], [-1.621, -0.941, 5.534], [-3.232, 1.866, 5.534], [-4.855, 4.668, 5.522], [-4.853, 4.661, 7.499], [-4.847, -0.969, 7.514], [-1.635, -0.944, 7.519], [-1.633, 4.67, 7.515], [-3.219, 1.871, 7.52], [-6.454, 1.87, 7.515], [-6.465, -3.773, 7.522], [-1.621, 8.375, 8.131], [-1.59, 2.798, 8.13], [-4.846, -2.84, 8.141], [-4.834, 2.809, 8.143], [-6.47, -0.014, 8.078], [-3.25, 0.004, 8.136], [-3.258, 5.603, 8.143], [-0.013, -0.117, 10.123], [-4.837, -2.877, 10.132], [-1.52, 2.817, 10.124], [-4.807, 2.826, 10.136], [-6.464, -0.02, 10.058], [-3.3, 0.048, 10.132], [-3.29, 5.608, 10.134], [-6.44, -3.836, 10.765], [-6.418, 1.829, 10.698], [-3.175, 1.92, 10.777], [-1.617, 4.71, 10.697], [-4.888, -0.986, 10.712], [-1.696, -0.942, 10.778], [-4.853, 4.656, 10.878], [-5.797, -1.704, 12.928], [-1.814, 5.812, 12.91], [-5.423, 1.458, 12.933], [-4.852, 4.647, 13.243], [-2.734, -0.622, 13.07], [-7.881, 3.556, 13.02], [-2.392, 2.572, 13.068], [-6.933, -3.097, 14.628], [-4.1, -1.876, 14.657], [-2.352, 7.54, 14.593], [-6.488, -0.013, 14.573], [-2.743, 4.384, 14.631], [-6.151, 3.052, 14.652], [-3.667, 1.064, 14.611], [-3.706, 6.109, 16.269], [-7.212, 1.714, 16.449], [-1.672, 0.868, 16.226], [-4.148, 2.894, 16.274], [-5.089, -3.501, 16.395], [-7.614, -1.473, 16.46], [-4.684, -0.296, 16.441], [-2.667, 7.597, 18.059], [-5.897, 3.133, 18.035], [-7.097, -3.348, 18.017], [-3.086, 4.358, 18.023], [-3.803, -1.988, 18.05], [-6.499, 0.068, 18.074], [-3.455, 1.159, 18.047], [-2.802, -0.555, 19.836], [-7.817, 3.43, 19.632], [-2.307, 2.617, 19.697], [-4.866, 4.649, 19.774], [-5.837, -1.81, 19.582], [-1.904, 5.862, 19.749], [-5.272, 1.446, 19.735], [-2.436, 7.777, 21.436], [-6.058, 3.147, 21.463], [-6.919, -3.326, 21.448], [-2.989, 4.2, 21.403], [-4.221, -2.063, 21.382], [-6.447, -0.05, 21.367], [-3.457, 1.253, 21.486]]}}], "notes_on_the_results": {"notes": ["at electron barriers under 0.37 eV the Fermi level is inside r²SCAN's own conduction band, whose electrons may hold the barrier up", "the search could add or remove atoms at the chemical potentials given, as if from a reservoir, and the interface energy includes what that gained; had the two crystals been their only source, with pure elements left over, the same cells would give 0.80 J/m², or less if those elements reacted in turn"]}, "run_times": ["structure search with the learned potential PET-MAD, 2 runs (88 to 179 atoms): 284 to 1,123 s each on 16 vCPUs (AMD EPYC).", "r²SCAN relaxation in our DFT code, 2 runs (88 to 179 atoms): 174 to 649 s each on 16 vCPUs (AMD EPYC).", "r²SCAN single point in our DFT code (88 atoms): 367 s on 16 vCPUs (Intel Xeon).", "r²SCAN single point in our DFT code (179 atoms): 180 s on 16 vCPUs (AMD EPYC)."]}